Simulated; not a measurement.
{"formula": "Na2VOF4", "space_group": "C2/c", "property": "lattice thermal conductivity", "of": {"temperature_K": 600}, "method": {"name": "the phonons' Boltzmann equation with three-phonon, four-phonon and isotope scattering but none by spins, and wave-like tunnelling between branches, on forces from r²SCAN+U", "program": "The DFT code, phono3py 4.13 and FourPhonon 1.3, with our own scripts for the force constants", "known_error": "In our tests near 300 K, some in PBEsol, crystals that were too anharmonic for this method or had imaginary modes came out at 0.3 to 4 times the measured value."}, "notes": ["The crystal is taken as perfectly ordered, and any mixing of its elements on one kind of site, as in a solid solution, would usually lower the conductivity, and greatly if their masses differ widely.", "The forces are those of the ferromagnetic state that was calculated, at 0 K. Heat that the spins carry is left out, and so is their scattering of phonons. That scattering would lower the lattice's part, above all where the spins are disordered. In our test at 300 K, MnF₂, MnO and MnTe, and NiO and Fe₂O₃ with a U, came out at 0.7 to 1.4 times their measured conductivities, but Cr₂O₃ at 3.4 times.", "An element's sites are numbered in the order in which the structure lists them.", "Wavevectors q are in the reciprocal axes of the conventional cell.", "The remaining notes are on the crystal's structure and ground state.", "In our tests on five chlorides and bromides, the gap in r²SCAN with a U was up to 1.5 eV too narrow. We have tested no fluoride, whose gap may be several eV too narrow.", "r²SCAN+U can choose the wrong magnetic order, or give one to a crystal that really has none.", "A U can give moments to a compound with one d electron that really has none, as it does the metal SrVO₃, and VO₂, whose ions really pair."], "caution": "Some of these results are doubtful; see the notes after them.", "structure": {"cell": {"a": 12.628, "b": 10.198, "c": 6.722, "beta": 107.11}, "sites": [["Na", "8f", 0.1019, 0.1062, 0.1241], ["Na", "8f", 0.1667, 0.4039, 0.0312], ["V", "8f", 0.1347, 0.2626, 0.5818], ["O", "8f", 0.0133, 0.3263, 0.5116], ["F", "8f", 0.0932, 0.0909, 0.4611], ["F", "8f", 0.1544, 0.1877, 0.8494], ["F", "8f", 0.1885, 0.3027, 0.3437], ["F", "8f", 0.2121, 0.4151, 0.7271]], "relaxed_in": "r²SCAN+U (U = 1 eV on V)", "starting_structure": "a calculated one from the Materials Project"}, "values": {"conductivity_W_per_m_K": null}, "ground_state": {"method": "r²SCAN+U", "program": "dft", "energy_above_hull_meV_per_atom": 0, "magnetic_order": "ferromagnetic", "kind_of_order_is_decided_in_this_method": false}, "notes_on_the_results": {"notes": ["The conductivity isn't settled, since at 600 K the calculated widths of its phonons are on average 17.0% of their frequencies, counting none as over 100%, and we trust this perturbation theory only up to 8%. Without four-phonon scattering, whose calculated rates are unsure once they are so high, the mean width would be 10.0%. The fitted force constants give no imaginary phonon.", "The solution itself came to 0.94 W/(m K), as a mean over directions. That and the figures below may be far off, and count as no values. In our tests, crystals that were too anharmonic mostly came out at 0.4 to 0.9 times their measured conductivities, but CuI at 4 times. The force constants were fitted to the forces in 70 randomly displaced supercells, with Born charges found by perturbation theory with PBEsol+U, on the crystal as relaxed in that, with a U of 2.4 eV on V.", "By direction, the solution came to 1.02 W/(m K) along a, 0.82 along b and 1.01 along c, and its principal values are 0.82, 0.95 and 1.05. The lowest lies along b.", "The heat capacity is 3.03 MJ/(m³ K). In displacements as large as classical thermal motion's, the cubic forces are 27% of the harmonic ones. The strongest bonds set that figure, which says little of a loosely held atom. Over all the modes, most of which carry little heat, the phonons' widths are on average 17.0% of their frequencies, and would be 10.0% without four-phonon scattering. Four-phonon collisions make 37% of the scattering of those that carry the heat.", "Half of the heat is carried by phonons below 47 cm⁻¹, and nine tenths below 284, in a spectrum that reaches 1045 and whose widest gap runs from 602 to 1000. Half is carried by free paths of over 3.1 nm, in modes that hold 0.53% of the heat capacity. Half is carried by phonons that are faster than 2.4 km/s, and half by those that live longer than 0.98 ps. These medians follow whichever modes still carry the heat, so more scattering can raise them.", "By frequency, in steps of 100 cm⁻¹ from zero, the shares of the heat are 77, 9, 4, 1, 1 and 7%, with 1% above 600. By branch, counted from the lowest at each wavevector, the first 6 carry 25, 22, 21, 2, 2 and 2%, and the other 90 together 26%.", "These are the 8 modes with the largest shares of the heat on this mesh of 210 wavevectors, each with its number of equivalent wavevectors, its frequency, speed and lifetime, and their joint share: branch 3 at q = (0, 1/5, 0), ×2, 30 cm⁻¹, 4.5 km/s, 4.3 ps, 4.3%; branch 3 at q = (0, 0, 1/7), ×2, 40 cm⁻¹, 5.3 km/s, 2.1 ps, 3.5%; branch 2 at q = (0, 1/5, 1/7), ×4, 28 cm⁻¹, 2.7 km/s, 3.4 ps, 2.5%; branch 2 at q = (1/3, 0, 0), ×2, 25 cm⁻¹, 2.6 km/s, 5.0 ps, 2.5%; branch 3 at q = (1/3, 1/5, 0), ×4, 52 cm⁻¹, 4.7 km/s, 0.98 ps, 2.4%; branch 1 at q = (1/3, 1/5, 0), ×4, 29 cm⁻¹, 2.6 km/s, 3.0 ps, 2.4%; branch 1 at q = (0, 1/5, 1/7), ×4, 24 cm⁻¹, 2.8 km/s, 3.0 ps, 2.3%; branch 3 at q = (1/3, 0, −1/7), ×2, 54 cm⁻¹, 5.1 km/s, 1.2 ps, 2.1%. The modes nearest Γ also stand for the longer waves that the mesh misses, so their shares, and those of the lowest frequencies, depend on the mesh. The four-phonon rates are sampled at random, so the lifetime and share of a mode that is scattered mostly that way can be far off.", "It would be 25% higher without four-phonon scattering, the same with one isotope of each element, and the same by relaxation times. Tunnelling between modes gives 70% of it, or 0.66 W/(m K), which is left out of the shares of the heat above. Our own correction for the longest sound waves, which phono3py's mesh samples poorly, gives 5% of the conductivity. In grains of 100 nm, whose walls scatter every phonon, it is 0.93 W/(m K), or 99% as much. That includes 0.66 W/(m K) of tunnelling, which was calculated again with the walls' scattering added to the modes' widths. Of the heat in those grains, tunnelling aside, half is carried below 49 cm⁻¹ and nine tenths below 312, and the lowest three branches carry 67%. With tunnelling, the conductivity within such a grain is 1.00 W/(m K) along a, 0.80 along b and 1.00 along c. Tunnelling isn't calculated again for the mean values without four-phonon scattering and with one isotope of each element, but is held at 0.66 W/(m K).", "By the fitted force constants, the lowest optical mode at Γ is 69 cm⁻¹, with 37% of its kinetic energy on F (21% on F1), 27% on O, 21% on Na (20% on Na1) and 15% on V; and the lowest mode of the waves that double the cell, at the zone-boundary point q = (1, 0, 0), is 24 cm⁻¹, with 40% of its kinetic energy on F (13% on F3 and 11% on F4), 29% on V, 21% on Na (14% on Na2) and 10% on O. Under 40 cm⁻¹ the fit can be off by tens of cm⁻¹, and can hide a weak instability. A mode can be low because its atoms are heavy, so these shares needn't show which atom is held most loosely.", "At 600 K its phonons are strongly damped. Heat then also shifts their frequencies, which is left out, and can change the value by a third or more.", "A separate calculation of its harmonic spectrum, by frozen waves, found no imaginary mode at its own wavevectors.", "The remaining notes are on the crystal's structure and ground state.", "The magnetic order is undecided, since the lowest states are too close to rank with confidence.", "The gap depends on the order: in r²SCAN+U and on the same k-points, another state, with opposed spins and no net moment, has a gap that is 0.08 eV wider."]}, "run_times": {"this_property": ["Drawing of randomly displaced supercells: 4 s on 4 vCPUs (AMD EPYC).", "r²SCAN+U single point, 74 runs (spin-polarised): from 10 s (96 atoms, 2 k-points) to 3.9 min (160 atoms, 2×2×2 k-mesh) on 16 vCPUs, summing to 59 min.", "PBEsol+U single point, 2 runs (32 atoms, 30 k-points, spin-polarised): 25 to 26 s each on 4 vCPUs (Intel Xeon).", "PBEsol+U single point (32 atoms, 108 k-points, spin-polarised): 32 s on 16 vCPUs (Intel Xeon).", "PBEsol+U search for the lowest filling of the orbitals (32 atoms, 9 k-points, spin-polarised, light settings): 13 s on 4 vCPUs (Intel Xeon).", "PBEsol+U relaxation (32 atoms, 30 k-points, spin-polarised, 6 steps): 31 s on 16 vCPUs (Intel Xeon).", "PBEsol+U single point with band energies, 2 runs (32 atoms, 108 k-points, spin-polarised): 14 s (bands at 5 k-points) and 28 s (bands at 80 k-points) on 16 vCPUs.", "PBEsol+U DFPT permittivity and Born charges with their ground state (32 atoms, 36 k-points, further k-points of its own for the field's response, spin-polarised): 92 s on 16 vCPUs (Intel Xeon).", "phono3py and FourPhonon, phonon Boltzmann transport with three-phonon scattering and randomly sampled four-phonon processes, after a fit of force constants to given forces (32 atoms, 210 three-phonon q-points): 15 min on 16 vCPUs (AMD EPYC).", "Together these used 21 vCPU-hours."]}}